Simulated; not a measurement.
{"material": "amorphous Si₇₃Ti₁₇B₁₀ oxide", "family": "silicate glasses and oxynitrides", "design": {"base": "Si", "second": "Ti", "second_percent": 17, "third": "B", "third_percent": 10, "fourth": null, "fourth_percent": 0, "nitrogen": 0}, "nominal_atomic_percent": {"B": 3.39, "O": 66.1, "Si": 24.75, "Ti": 5.76}, "method": "One cell of this glass, which learned potentials quenched from the melt and DFT then relaxed. One cell's values scatter about the glass's. Springs kept the hot anions from pairing. So fast a quench leaves more disorder than a real glass has, and the composition may really crystallise or unmix. VASP then calculated the cells in r²SCAN+rVV10 at one k-point, without spin. A cell counts as relaxed if no force is over 0.15 eV/Å. A learned potential proposes how the ions follow a strain or a field, and directions in which it slides are pinned. That can leave one cell's modulus a fifth too high. The moduli are Voigt's averages, an upper bound. Neighbours are counted within 1.32 times the cation's usual distance to its three nearest anions, and their means are over the cations. The mean bond length averages each kind of bond's median. The formation energy is from the elements' crystals and molecules, whose runs had their own cutoff and k-meshes, with no correction. The electrons' responses are plain r²SCAN's. The spectrum is of independent electrons on a finer mesh, with the empty bands raised by HSE06's shift. Tauc's line is fitted where α is 30,000 to 200,000 per cm, and no gap is given where it ends well below the cells' lowest transitions. The index is at 633 nm, from ε∞ in a finite field, with that spectrum's dispersion.", "check_against_measurements": {"summary": "Against measurements on dense films and bulk glasses of oxides and oxynitrides, this method's mean error, and its root-mean-square error in a change, were: density 1% low and 5% (45 cases); Young's modulus 18% low and 21% (29 cases); index 1% high and 3% (34 cases); dielectric constant κ 3% low and 37% (76 cases); Tauc gap 13% low and 23% (31 cases, and 1 with no value). Over amorphous materials of all sorts, they were 1% high and 2% for 50 bond lengths, and 1% high and 13% for 53 coordination numbers. No formation energy or thermal conductivity was compared.", "properties": {"density": {"bar": "met", "least_change_taken_as_resolved": "12%"}, "Young's modulus": {"bar": "missed, with an error in a change of 21% (23% among films), against a bar of 11% and 64% for predicting no change", "least_change_taken_as_resolved": "26%"}, "refractive index": {"bar": "missed, with an error in a change of 4.1% among films, against a bar of 3.5% and 19% for predicting no change", "least_change_taken_as_resolved": "7%"}, "dielectric constant κ": {"bar": "missed, with an error in a change of 37% (45% among films), against a bar of 15% and 90% for predicting no change", "least_change_taken_as_resolved": "57%"}, "Tauc gap": {"bar": "missed, with an error in a change of 23%, against a bar of 9% and 39% for predicting no change", "least_change_taken_as_resolved": "26%"}, "mean bond length": {"bar": "missed, with an error in a change of 2.7% among films, against a bar of 2% and 22% for predicting no change", "least_change_taken_as_resolved": "4%"}, "mean coordination number": {"bar": "missed, with an error in a change of 13% (15% among films), against a bar of 10% and 69% for predicting no change", "least_change_taken_as_resolved": "17%"}}}, "atoms_in_the_cell": {"B": 4, "O": 68, "Si": 25, "Ti": 6}, "density_g_per_cm3": 2.42, "youngs_modulus_gpa": 63.314, "mean_coordination": 4.057, "mean_bond_length_angstrom": 1.646, "formation_energy_ev_per_atom": -2.95, "static_dielectric_constant": 5.11, "refractive_index": 1.593, "tauc_gap_ev": 5.105, "bulk_modulus_gpa": 41.503, "shear_modulus_gpa": 25.412, "electronic_dielectric_constant": 2.485, "hse06_gap_between_levels_at_gamma_ev": 3.86, "failures": [], "structure_from_the_learned_potential": {"cubic_cell_side_angstrom": 11.332, "positions_angstrom": {"B": [[0.16, 0.326, 6.404], [6.507, 11.25, 10.979], [9.512, 11.149, 3.502], [7.93, 9.274, 4.061]], "O": [[6.465, 3.855, 7.413], [5.113, 8.222, 4.683], [4.017, 3.83, 6.22], [5.446, 5.243, 0.416], [7.146, 2.012, 1.601], [9.03, 10.049, 4.142], [7.725, 11.042, 10.457], [0.536, 2.726, 4.034], [10.453, 7.596, 0.078], [7.933, 4.774, 3.691], [1.067, 8.279, 8.076], [0.097, 8.704, 4.478], [0.845, 0.962, 8.997], [4.496, 2.665, 0.453], [0.688, 4.857, 9.647], [5.399, 4.694, 2.908], [5.978, 5.738, 5.153], [9.692, 5.887, 2.031], [2.704, 5.326, 7.947], [5.337, 10.44, 7.809], [10.505, 4.834, 4.271], [10.001, 5.008, 10.989], [2.442, 1.306, 2.83], [6.456, 5.925, 9.161], [5.847, 3.566, 9.83], [2.355, 8.615, 5.824], [9.467, 1.267, 0.478], [10.154, 10.176, 11.095], [5.243, 1.545, 6.785], [5.528, 0.6, 10.341], [1.686, 5.032, 3.398], [5.964, 8.586, 9.794], [8.574, 0.686, 2.932], [3.215, 1.688, 9.812], [3.313, 4.508, 10.339], [11.213, 10.387, 6.744], [10.716, 1.356, 6.874], [7.939, 6.42, 6.782], [2.142, 2.771, 7.672], [9.503, 3.226, 2.318], [5.763, 7.255, 2.225], [3.507, 0.161, 0.618], [4.184, 10.791, 5.481], [6.273, 10.78, 0.929], [10.143, 5.824, 8.309], [1.216, 9.124, 10.596], [4.273, 9.465, 2.728], [10.588, 3.109, 8.823], [3.442, 9.01, 8.975], [1.903, 7.65, 2.936], [5.788, 7.899, 7.562], [2.376, 6.891, 9.992], [10.794, 0.128, 3.389], [1.244, 0.593, 5.602], [9.654, 0.676, 9.217], [8.465, 4.197, 9.231], [8.355, 7.803, 8.797], [3.031, 0.303, 7.654], [3.425, 6.033, 1.75], [0.828, 5.957, 1.124], [2.043, 10.191, 3.484], [5.026, 0.73, 3.065], [6.871, 9.632, 3.192], [10.121, 7.854, 6.699], [0.225, 9.283, 1.757], [6.189, 3.147, 4.924], [1.382, 4.465, 5.862], [7.77, 8.165, 4.787]], "Si": [[8.761, 1.937, 1.749], [5.007, 5.836, 1.838], [9.414, 4.692, 3.078], [4.743, 4.036, 10.907], [4.19, 1.282, 10.995], [2.302, 1.438, 8.535], [6.41, 4.541, 4.139], [1.922, 6.162, 2.286], [10.593, 6.088, 0.673], [0.947, 8.949, 3.161], [1.982, 8.325, 9.38], [9.275, 0.108, 10.651], [4.974, 9.074, 8.566], [6.792, 7.451, 8.933], [6.935, 4.354, 8.908], [2.181, 5.354, 9.509], [10.26, 4.597, 9.401], [11.207, 9.028, 0.181], [0.698, 4.279, 4.421], [4.45, 0.155, 6.924], [2.568, 4.116, 6.905], [10.752, 1.587, 8.487], [9.236, 6.948, 7.662], [5.542, 8.57, 3.128], [5.466, 3.106, 6.397]], "Ti": [[6.614, 7.209, 5.855], [6.595, 0.413, 2.381], [1.002, 1.023, 3.886], [3.444, 9.323, 4.736], [0.369, 8.695, 6.389], [3.489, 11.269, 2.383]]}}, "structure_relaxed_by_dft": {"cubic_cell_side_angstrom": 11.331, "positions_angstrom": {"B": [[0.173, 0.314, 6.41], [6.502, 11.241, 10.973], [9.53, 11.147, 3.501], [7.934, 9.276, 4.069]], "O": [[6.449, 3.864, 7.412], [5.117, 8.231, 4.694], [4.011, 3.817, 6.208], [5.454, 5.247, 0.415], [7.134, 2.007, 1.623], [9.03, 10.06, 4.148], [7.718, 11.026, 10.443], [0.536, 2.723, 4.05], [10.456, 7.61, 0.086], [7.927, 4.792, 3.691], [1.062, 8.247, 8.063], [0.081, 8.731, 4.472], [0.835, 0.968, 8.995], [4.501, 2.664, 0.461], [0.702, 4.84, 9.628], [5.394, 4.68, 2.903], [5.961, 5.741, 5.146], [9.689, 5.89, 2.026], [2.727, 5.33, 7.948], [5.332, 10.442, 7.81], [10.498, 4.833, 4.277], [10.016, 5.016, 10.979], [2.455, 1.302, 2.848], [6.437, 5.929, 9.164], [5.863, 3.559, 9.84], [2.34, 8.587, 5.811], [9.435, 1.288, 0.443], [10.16, 10.194, 11.089], [5.249, 1.542, 6.785], [5.511, 0.587, 10.34], [1.675, 5.033, 3.402], [5.958, 8.591, 9.793], [8.603, 0.68, 2.902], [3.197, 1.694, 9.832], [3.322, 4.507, 10.344], [11.224, 10.378, 6.768], [10.731, 1.358, 6.86], [7.93, 6.407, 6.787], [2.144, 2.78, 7.684], [9.497, 3.231, 2.319], [5.773, 7.244, 2.241], [3.503, 0.154, 0.627], [4.17, 10.787, 5.483], [6.281, 10.786, 0.936], [10.16, 5.837, 8.301], [1.212, 9.131, 10.572], [4.268, 9.447, 2.727], [10.568, 3.109, 8.812], [3.435, 8.997, 8.956], [1.888, 7.645, 2.943], [5.789, 7.901, 7.558], [2.366, 6.888, 9.996], [10.816, 0.125, 3.392], [1.262, 0.572, 5.605], [9.641, 0.675, 9.191], [8.465, 4.231, 9.217], [8.356, 7.8, 8.795], [3.031, 0.311, 7.667], [3.428, 6.035, 1.761], [0.83, 5.961, 1.122], [2.061, 10.18, 3.49], [5.031, 0.703, 3.094], [6.868, 9.637, 3.202], [10.103, 7.855, 6.678], [0.251, 9.302, 1.745], [6.198, 3.145, 4.924], [1.378, 4.474, 5.871], [7.768, 8.156, 4.786]], "Si": [[8.756, 1.943, 1.74], [5.011, 5.83, 1.84], [9.409, 4.698, 3.08], [4.753, 4.033, 10.911], [4.183, 1.282, 11.004], [2.298, 1.445, 8.545], [6.405, 4.54, 4.138], [1.923, 6.16, 2.289], [10.595, 6.097, 0.673], [0.949, 8.959, 3.161], [1.978, 8.317, 9.368], [9.264, 0.111, 10.629], [4.971, 9.073, 8.56], [6.79, 7.452, 8.937], [6.93, 4.362, 8.902], [2.193, 5.348, 9.508], [10.266, 4.604, 9.389], [11.213, 9.045, 0.175], [0.693, 4.279, 4.43], [4.444, 0.157, 6.924], [2.572, 4.12, 6.905], [10.744, 1.59, 8.473], [9.232, 6.946, 7.653], [5.547, 8.568, 3.134], [5.465, 3.102, 6.392]], "Ti": [[6.609, 7.209, 5.852], [6.6, 0.405, 2.396], [1.018, 1.025, 3.899], [3.442, 9.308, 4.745], [0.362, 8.686, 6.382], [3.497, 11.261, 2.393]]}}, "run_times": ["melt and quench on the learned potential PET-MAD-S 1.6 (with VASP's single points, to correct its pressure), 6 runs (97 to 103 atoms): 7,394 to 7,955 s each on 4 vCPUs (AMD EPYC, Intel Xeon).", "r²SCAN+rVV10 relaxation in VASP, 6 runs (97 to 103 atoms): 425 to 1,317 s each on 16 vCPUs (AMD EPYC).", "r²SCAN response to a field in VASP, 4 runs (97 to 103 atoms): 1,004 to 1,647 s each on 16 vCPUs (AMD EPYC, Intel Xeon).", "r²SCAN+rVV10 force constants in VASP, 4 runs (97 to 103 atoms): 687 to 1,005 s each on 16 vCPUs (AMD EPYC).", "r²SCAN+rVV10 elastic constants in VASP, 6 runs (97 to 103 atoms): 813 to 1,716 s each on 16 vCPUs (AMD EPYC, Intel Xeon).", "HSE06 levels in VASP, 4 runs (97 to 103 atoms): 143 to 294 s each on 16 vCPUs (AMD EPYC, Intel Xeon).", "r²SCAN optical spectrum in VASP, 4 runs (97 to 103 atoms): 416 to 767 s each on 16 vCPUs (AMD EPYC, Intel Xeon).", "r²SCAN response to a field in VASP (again, by damped steps, as the Born charges had missed their sum rule), 3 runs (97 to 103 atoms): 2,456 to 3,019 s each on 16 vCPUs (AMD EPYC)."]}